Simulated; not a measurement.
{"formula": "W2C", "space_group": "P-31m", "property": "dilute substitutional solute", "of": {"solute": "Cr"}, "method": {"name": "r²SCAN supercell, relaxed in a fixed cell and corrected for its strain", "program": "dft", "known_error": "In pure non-magnetic metals, plain r²SCAN missed 22 measured heats of solution by 0.13 eV on average and up to 0.5, 32 changes of volume by 0.6 Å³ and up to 3.8, with transition metals' the worst, and 18 bindings with a vacancy by 0.07 eV and up to 0.2, and all three heats at saturation were 0.3 to 0.7 eV too high; no compound was checked."}, "notes": ["One atom of Cr took the place of one of W or C in a supercell of 72 atoms that repeats every 9.5 Å, and the atoms were relaxed in the fixed cell. Each of three unlike sites was calculated.", "An element's sites are numbered in the order in which the structure lists them.", "The values leave out spin–orbit coupling."], "caution": "Some of these results are doubtful; see the notes after them.", "structure": {"cell": {"a": 5.226, "c": 4.744}, "sites": [["W", "6k", 0.3321, 0, 0.2476], ["C", "1a", 0, 0, 0], ["C", "2d", "1/3", "2/3", 0.5]], "relaxed_in": "r²SCAN", "starting_structure": "a calculated one from the Open Quantum Materials Database"}, "values": {"replaces": "W", "heat_of_solution_from_its_element_eV": -0.05, "chemical_potential_of_the_replaced_atom_for_that_heat_from_its_element_eV": 0.0, "heat_of_solution_at_saturation_eV": -0.05, "change_of_volume_Å3_per_solute_atom": -2.0, "solute_moment_μB": 2.0}, "ground_state": {"method": "r²SCAN", "program": "dft", "energy_above_hull_meV_per_atom": 127, "magnetic_order": "none"}, "notes_on_the_results": {"notes": ["Its heat of solution on W is −0.05 eV, counted from antiferromagnetic bcc Cr (space group Im-3m), so dissolving it gives off heat. By these energies the host lies above a mixture of other phases, and so can't grow in equilibrium. The conditions that those would set stand in for its growth, with a chemical potential, counted from the element at 0 K, of 0.00 eV for W. The heat would be 3.89 eV on C1 and 5.06 eV on C2. None of the compounds of Cr that were calculated would form first in that growth, so the heat at saturation is the same. With little or no cost even then, it may dissolve far beyond the dilute limit, or form a compound that isn't listed. The host lies 127 meV per atom above its competing phases of other formulas, and is taken as level with them for the chemical potentials, which is a convention: setting them by the host and some of those phases could move a heat by many times that much. r²SCAN puts the magnetic metal Cr too low in energy beside many of its compounds, so a heat that is counted from it may be some tenths of an eV too high, above all where the solute loses its moment.", "With the Cr on W, relaxing moves the nearest atoms: 3 C by 0.05 Å inwards on average. The Cr stays on the site, and as nearest neighbours has 3 C at 2.04 to 2.07 Å. By the cell's stress and the host's bulk modulus, each atom of Cr would shrink the crystal by 2.0 Å³, or 16% of a mean atom's volume. The Cr has a moment of 2.05 μB. A real solute's may fluctuate or be screened, which this calculation can't show, and its size and heat depend on it. The cell has a net moment of 2.46 μB, along the solute's.", "On C1 the Cr would change the volume by +9.1 Å³, ends 1.11 Å off the site, has next to no moment, and has 3 W at 2.22 Å. On C2 it would change the volume by +11.6 Å³, ends 0.51 Å off the site, has next to no moment, and has 6 W at 2.26 to 2.45 Å.", "No site between the atoms was calculated. Each cell was relaxed again after the Cr had been pushed 0.3 Å off its place, so that no symmetry could hold it. That lowered the cell's energy by 1.69 eV for the lone Cr on C1 and 0.28 eV for the lone Cr on C2, and the results above are for those forms. A lower form may still have been missed. Zero-point motion and the entropy of vibrations are left out.", "The remaining notes are on the crystal's structure and ground state.", "Another structure of this formula, one from the Materials Project in space group Pbcn, lies 16 meV per atom below the crystal."]}, "run_times": {"this_property": ["Choice of a supercell: 2 s on 16 vCPUs (AMD EPYC).", "r²SCAN single point (9 atoms, 1,536 k-points): 30 s on 4 vCPUs (AMD EPYC).", "r²SCAN single point (9 atoms, 1,536 k-points): 3 s on one H100 GPU.", "r²SCAN single point, 10 runs: from 7 s (9 atoms, 1,536 k-points) to 7.3 min (72 atoms, 192 k-points) on 16 vCPUs (AMD EPYC), summing to 31 min.", "r²SCAN single point (72 atoms, 192 k-points, spin-polarised): 6.5 min on 32 vCPUs (AMD EPYC).", "r²SCAN relaxation in a fixed cell, 19 runs (72 atoms, 3×3×3 k-mesh): from 43 s (7 steps) to 10 min (spin-polarised, 11 steps) on 16 vCPUs (AMD EPYC), summing to 63 min.", "Together these used 29 vCPU-hours and 3 s of an H100.", "Its runs, timed or not, include those on the perfect crystal, but not any shared ones behind its elements' energies and its competing phases."]}}